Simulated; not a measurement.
{"formula": "BaSi4O9", "space_group": "P321", "property": "point defect", "of": {"defect": "C on O's site", "site": ["O", "6g", 0.2586, 0.7406, 0.6759]}, "method": {"name": "HSE06 supercell at one k-point, with the atoms held where r²SCAN left them after a search in PBEsol, and corrected for its size", "program": "VASP 6.6.1, with our DFT code for the band gap and the permittivities, and pydefect 0.10.1 for the correction"}, "notes": ["Only the nearest neighbours are listed, so longer bonds may be left out.", "The remaining notes are on the crystal's structure and ground state.", "The measured crystal that matches it was made under high pressure, and may be only metastable at normal pressure.", "A real form can lie above another if it is made at high pressure or temperature. DFT can also misrank two forms, as r²SCAN puts rutile above anatase, and hcp Co above bcc.", "The gap in r²SCAN is typically 20 to 30% too narrow, by our tests."], "caution": "Some of these results are doubtful; see the notes after them.", "structure": {"cell": {"a": 11.266, "c": 4.487}, "sites": [["Ba", "3e", 0.3343, 0, 0], ["Si", "1a", 0, 0, 0], ["Si", "2d", "1/3", "2/3", 0.9032], ["Si", "3f", 0.8188, 0, 0.5], ["Si", "6g", 0.1477, 0.6649, 0.4125], ["O", "3f", 0.5289, 0, 0.5], ["O", "6g", 0.0713, 0.1491, 0.7657], ["O", "6g", 0.1114, 0.7863, 0.33], ["O", "6g", 0.186, 0.6018, 0.1308], ["O", "6g", 0.2586, 0.7406, 0.6759]], "relaxed_in": "r²SCAN", "starting_structure": "a measured one from the Crystallography Open Database"}, "values": {"host_band_gap_eV": 6.45, "stable_charges": null, "transition_levels": [{"charges": "+2/+1", "above_valence_band_eV": 2.38, "below_conduction_band_eV": 4.07}, {"charges": "+1/-1", "above_valence_band_eV": null, "below_conduction_band_eV": null}, {"charges": "-1/-2", "above_valence_band_eV": 4.66, "below_conduction_band_eV": 1.8}]}, "ground_state": {"method": "r²SCAN", "program": "our DFT code", "energy_above_hull_meV_per_atom": 30, "magnetic_order": "none"}, "notes_on_the_results": {"notes": ["Charges from +2 to −2 were calculated, in a supercell of 126 atoms whose images lie 11.3 Å apart. There, at one mean-value k-point, away from Γ, VASP relaxed 18 defect structures with PBEsol, and then, with r²SCAN, the best at each charge that the defect held. A relaxation stops, often at its first step in the second functional, once it is predicted to gain under 4 meV more in the first or 8 meV in the second, and that gain is counted. One that runs out of steps may have up to 50 meV left. The size correction (after Kumagai and Oba) uses a static permittivity of 8.3 to 9.2 by axis. Of three sites it is on the one that is lowest at a charge of −2, by 0.11 and 0.51 eV in PBEsol. Its other charges were started only there, and on another site its levels may differ. Of the five sites that O has, only three were calculated.", "VASP then ran HSE06 on five of the defect's structures and on the perfect cell, with the atoms held. Those are the states that were stable in r²SCAN or might become so, and the hybrid hasn't tested any other charge. The valence-band top is the perfect cell's highest level, moved by r²SCAN's step from its k-point to the true top, and the gap of 6.5 eV is HSE06's by our DFT code.", "The study in r²SCAN has these doubts. The closed shell at a charge of 0 came out unstable beside a stable open one, from whose structure it wasn't started. So a lower form or spin of it may have been missed, and its energy and levels aren't settled. That charge may be the lowest in mid-gap, so the energy there isn't settled. The hybrid ran only on its structures, so a level beside a charge of 0 isn't settled here either.", "As the Fermi level rises through the gap, the defect's charge seems to go from +2 to +1, then −1, then −2. (+2/+1) lies 2.38 eV above the valence-band top and 4.07 eV below the conduction-band bottom. (+1/−1) isn't settled, and came out 3.47 eV above the valence-band top and 2.98 eV below the conduction-band bottom. It takes more than one electron at once (negative U), and there the charge 0 lies 0.11 eV higher. (−1/−2) lies 4.66 eV above the valence-band top and 1.80 eV below the conduction-band bottom.", "Counting from the valence-band top, the study from r²SCAN's energies, in the same gap, has (+2/+1) at 2.25 eV; (+1/−1) at 3.41 eV; (−1/−2) at 4.76 eV. Not all of that study's levels are settled.", "At a charge of −2, it has 3 Si at 1.74 to 1.92 Å, where O had 2 Si at 1.62 to 1.77 Å, and lies 0.5 Å off the site. At a charge of −1, with one unpaired electron and 69% of the atoms' spin on one C, it has 3 Si at 1.78 to 2.00 Å, where O had 2 Si at 1.62 to 1.77 Å, and lies 0.5 Å off the site. At a charge of +1, with one unpaired electron and 69% of the atoms' spin on one C, it has 1 O at 1.41 Å and 1 Si at 1.83 Å, where O had 2 Si at 1.62 to 1.77 Å (of which 1 Si is now 1.87 Å away), and lies 0.8 Å off the site, and one O atom has moved 0.8 Å off its site. At a charge of +2, it has 2 O at 1.46 to 1.51 Å and 1 Si at 1.79 Å, where O had 2 Si at 1.62 to 1.77 Å (of which 1 Si is now 1.92 Å away), and lies 1.2 Å off the site.", "At a charge of +2, HSE06 leaves a force of 0.8 eV/Å, net of any in the perfect cell, on an atom, so that state might gain up to some tenths of an eV by relaxing.", "HSE06 often makes so wide a gap too narrow, by a few tenths of an eV or, in the widest, by over 2 eV, so levels may lie further from one edge or both than is given, and one just inside the true gap may be missed.", "The remaining notes are on the crystal's structure and ground state.", "The crystal's relaxation began in space group P3 with 42 atoms in the primitive cell, and ended within 0.03 Å of the higher symmetry of space group P321.", "Another structure of this formula, one from the Materials Project in space group P-6c2, lies 21 meV per atom below the crystal."], "on_the_method": {"known_error": "Only two deep acceptors' levels were checked, which were 0.06 and 0.13 eV deeper than measured."}}, "run_times": {"this_property": ["Our DFT code, r²SCAN single point (42 atoms, 20 k-points): 67 s on 4 vCPUs (AMD EPYC 7R43).", "Our DFT code, HSE06 single point with band energies (42 atoms, 20 k-points, bands at 1 k-point): 3.0 min on 16 vCPUs (AMD EPYC).", "Our DFT code, r²SCAN single point with band energies (42 atoms, 45 k-points, bands at 4 k-points): 14 s on 16 vCPUs (AMD EPYC).", "Our DFT code, r²SCAN DFPT Γ-point phonons, permittivity and Born charges with their ground state (42 atoms, 20 k-points, further k-points of its own for the field's response): 2.5 min on 16 vCPUs (AMD EPYC).", "pydefect, finite-size charge corrections, 22 runs: 2 to 4 s each on 4 vCPUs, summing to 63 s.", "Its runs, timed or not, include those on the perfect crystal, and the semilocal search for the defect's structures."]}}